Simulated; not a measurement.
{"formula": "CaScNi2Ga", "space_group": "Imm2", "property": "relaxed structure and formation energy", "method": {"name": "r²SCAN", "program": "dft", "known_error": "On alloys and other crystals with few anions or none in our tests, it missed measured formation enthalpies by 0.05 eV per atom and volumes by 1.5% on average. Its competing phases and elements may have used any of our builds. Put on one zero, their energies agreed within 0.13 meV per atom in nine of ten, but about one magnetic run in fifty ended in another state."}, "notes": ["A learned potential took the relaxation's first steps, and DFT finished it. No distortion of lower symmetry was looked for, except any that an order of spins or orbitals brings, so the crystal may be unstable against one.", "The hull is built from a list of measured and predicted phases of these elements, in the same method. Most of those were relaxed by a learned potential and then loosely by DFT, which in a few left the potential's cell as it was.", "In our tests the cohesive energies of 22 transition metals missed by 0.4 eV per atom on average, and a compound carries its elements' errors in proportion.", "The states at the Fermi level are averaged over about 0.1 eV.", "Our list of phases has no other structure of this formula, so none was compared."], "values": {"formation_energy_eV_per_atom": -0.408, "energy_above_hull_meV_per_atom": 107, "cohesive_energy_eV_per_atom": 4.06, "band_gap_eV": 0.0, "states_at_fermi_level_per_eV_per_atom": 0.74, "unenhanced_sommerfeld_coefficient_mJ_per_K2_per_mol_of_atoms": 1.74, "density_g_per_cm3": 5.21, "volume_Å3_per_atom": 17.34, "magnetic_order": "none", "dimensions_of_bonding": 3, "is_polar": true, "nearest_neighbours_Å": {"Ni–Ga": 2.43, "Ca–Ni": 2.79, "Sc–Ni": 2.8}, "neighbours": {"Ca": "6 Ni (2 at 2.79 and 4 at 2.92 Å), 4 Ga (2 at 3.09 and 2 at 3.20 Å) and 5 Sc (1 at 3.24 and 4 at 3.41 Å)", "Sc": "6 Ni (4 at 2.80 and 2 at 2.97 Å), 4 Ga (2 at 3.05 and 2 at 3.25 Å) and 5 Ca (1 at 3.24 and 4 at 3.41 Å)", "Ni": "2 Ga at 2.43 Å, 2 Ni at 2.46 and 2.75 Å, 3 Ca (1 at 2.79 and 2 at 2.92 Å) and 3 Sc (2 at 2.80 and 1 at 2.97 Å)", "Ga": "4 Ni at 2.43 Å, 4 Sc (2 at 3.05 and 2 at 3.25 Å) and 4 Ca (2 at 3.09 and 2 at 3.20 Å) [icosahedron]"}, "lowest_mixture_of_other_formulas": [{"formula": "Sc2Ni3Ga", "space_group": "P6_3/mmc", "share_of_atoms": 0.427, "formation_energy_eV_per_atom": -0.602, "structure_is_from": "OQMD"}, {"formula": "Ca28Ga11", "space_group": "Imm2", "share_of_atoms": 0.204, "formation_energy_eV_per_atom": -0.362, "structure_is_from": "the Materials Project"}, {"formula": "Ca3Ni4Ga4", "space_group": "I-43m", "share_of_atoms": 0.196, "formation_energy_eV_per_atom": -0.508, "structure_is_from": "the Materials Project"}, {"formula": "ScNi2", "space_group": "Fd-3m", "share_of_atoms": 0.173, "formation_energy_eV_per_atom": -0.488, "structure_is_from": "the Materials Project"}], "energy_above_that_mixture_meV_per_atom": 107}, "structure": {"cell": {"a": 4.01, "b": 5.209, "c": 8.299}, "sites": [["Ca", "2a", 0, 0, 0], ["Sc", "2a", 0, 0, 0.3907], ["Ni", "4d", 0, 0.2639, 0.7075], ["Ga", "2b", 0, 0.5, 0.1996]], "relaxed_in": "r²SCAN", "before_relaxation": {"source": "a calculated one from the Open Quantum Materials Database", "space_group": "Imm2", "cell": {"a": 4.091, "b": 5.258, "c": 8.169}, "sites": [["Ca", "2a", 0, 0, 0], ["Sc", "2a", 0, 0, 0.4017], ["Ni", "4d", 0, 0.2651, 0.7042], ["Ga", "2b", 0, 0.5, 0.1989]]}}, "notes_on_the_results": {"notes": ["The formation energy is relative to fcc Ca, hcp Sc (ferromagnetic in r²SCAN, unlike the real metal; the moments lower that metal by about 40 meV per Sc atom), ferromagnetic fcc Ni and α-Ga.", "No lower state came from starting with parallel or opposed spins."]}, "run_times": {"relaxation_and_ground_state": ["The learned potential PET-OMat, first guess at the structure, which DFT may not use (5 atoms): 10 s on 4 vCPUs (AMD EPYC).", "r²SCAN single point, 9 runs: from 10 s (5 atoms, 432 k-points, light settings) to 46 s (10 atoms, 216 k-points, spin-polarised, light settings) on 4 vCPUs (AMD EPYC), summing to 3.8 min.", "r²SCAN single point, 2 runs (10 atoms, 216 k-points, spin-polarised, light settings): 14 to 17 s each on 16 vCPUs (AMD EPYC).", "r²SCAN relaxation (5 atoms, 480 k-points, 6 steps): 39 s on 4 vCPUs (AMD EPYC).", "r²SCAN relaxation (5 atoms, 960 k-points, 4 steps): 11 s on 16 vCPUs (AMD EPYC).", "r²SCAN single point with band energies (5 atoms, 576 k-points, bands at 408 k-points): 26 s on 4 vCPUs (AMD EPYC).", "Together these used 32 vCPU-minutes."]}}